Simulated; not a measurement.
{"formula": "Cs2RbBr3", "space_group": "P-3m1", "property": "effective masses", "method": {"name": "r²SCAN+rVV10 without spin–orbit coupling or phonons, as the bare bands' conductivity masses, averaged over each edge's carriers at 300 K", "program": "The DFT code and BoltzTraP2 26.3.1", "known_error": "We have no test on bands as narrow as its holes', whose masses depend strongly on the functional, and whose real carriers often hop as small polarons, while in our tests the electrons' masses of 12 semiconductors were 8% off HSE06's."}, "notes": ["A carrier's mass is the harmonic mean over directions.", "The distance to the next band is the least at one k-point, among the states within 0.1 eV of the edge.", "The remaining notes are on the crystal's structure and ground state.", "The gap of a halide in r²SCAN+rVV10 is typically 25 to 35% too narrow, by our tests."], "values": {"electron_mass_mₑ": 0.39, "electron_masses_by_direction_mₑ": {"in the ab plane": 0.38, "along c": 0.39}, "electron_density_of_states_mass_mₑ": 0.38, "effective_density_of_conduction_states_at_300_K_per_cm3": 5.9e+18, "conduction_bottom_at": "Γ", "distance_to_the_next_conduction_band_eV": 1.26, "hole_mass_mₑ": 4.0, "hole_masses_by_direction_mₑ": {"in the ab plane": 3.9, "along c": 4.3}, "hole_density_of_states_mass_mₑ": 9.5, "effective_density_of_valence_states_at_300_K_per_cm3": 7.4e+20, "valence_top_at": "Γ", "distance_to_the_next_valence_band_eV": 0.0}, "structure": {"cell": {"a": 5.004, "c": 12.352}, "sites": [["Cs", "2d", "1/3", "2/3", 0.3265], ["Rb", "1a", 0, 0, 0], ["Br", "1b", 0, 0, 0.5], ["Br", "2d", "1/3", "2/3", 0.8473]], "relaxed_in": "r²SCAN+rVV10", "starting_structure": "a calculated one from the Open Quantum Materials Database"}, "ground_state": {"method": "r²SCAN+rVV10", "program": "dft", "energy_above_hull_meV_per_atom": 32, "magnetic_order": "none"}, "run_times": {"this_property": ["r²SCAN+rVV10 single point with band energies, 2 runs (6 atoms, 50 k-points): 8 s (bands at 35 k-points) and 10 s (bands at 31 k-points) on 4 vCPUs (AMD EPYC).", "r²SCAN+rVV10 single point with band energies, 4 runs (6 atoms, 50 k-points): from 8 s (bands at 170 k-points) to 15 s (bands at 320 k-points) on 16 vCPUs (AMD EPYC), summing to 42 s.", "BoltzTraP2, band interpolation and Boltzmann transport (6 atoms, 9 bands, 470 irreducible k-points): 14 s on 4 vCPUs (Intel Xeon).", "Together these used 13 vCPU-minutes."]}}